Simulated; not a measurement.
{"formula": "Ti6CuAl", "space_group": "P-6m2", "property": "relaxed structure and formation energy", "method": {"name": "r²SCAN", "program": "dft", "known_error": "On alloys and other crystals with few anions or none in our tests, it missed measured formation enthalpies by 0.05 eV per atom and volumes by 1.5% on average. Its competing phases and elements may have used any of our builds. Put on one zero, their energies agreed within 0.13 meV per atom in nine of ten, but about one magnetic run in fifty ended in another state."}, "notes": ["A learned potential took the relaxation's first steps, and DFT finished it. No distortion of lower symmetry was looked for, except any that an order of spins or orbitals brings, so the crystal may be unstable against one.", "The hull is built from a list of measured and predicted phases of these elements, in the same method. Most of those were relaxed by a learned potential and then loosely by DFT, which in a few left the potential's cell as it was.", "In our tests the cohesive energies of 22 transition metals missed by 0.4 eV per atom on average, and a compound carries its elements' errors in proportion.", "The states at the Fermi level are averaged over about 0.1 eV.", "A label such as Ti1 counts that element's sites, in the structure's order.", "The formation energy is relative to ω-Ti (lower in r²SCAN than its usual form), fcc Cu and fcc Al.", "Our list of phases has no other structure of this formula, so none was compared.", "r²SCAN can give a metal moments that are too large, or that the real one lacks, and can choose the wrong order."], "caution": "Some of these results are doubtful; see the notes after them.", "structure": {"cell": {"a": 5.684, "c": 4.628}, "sites": [["Ti", "3j", 0.4948, 0.5052, 0], ["Ti", "3k", 0.8377, 0.1623, 0.5], ["Cu", "1a", 0, 0, 0], ["Al", "1d", "1/3", "2/3", 0.5]], "relaxed_in": "r²SCAN", "before_relaxation": {"source": "a calculated one from the Alexandria database", "space_group": "P-6m2", "cell": {"a": 5.68, "c": 4.651}, "sites": [["Ti", "3j", 0.495, 0.505, 0], ["Ti", "3k", 0.8371, 0.1629, 0.5], ["Cu", "1a", 0, 0, 0], ["Al", "1d", "1/3", "2/3", 0.5]]}}, "values": {"formation_energy_eV_per_atom": -0.125, "energy_above_hull_meV_per_atom": 66, "cohesive_energy_eV_per_atom": 4.57, "band_gap_eV": 0.0, "states_at_fermi_level_per_eV_per_atom": 0.73, "unenhanced_sommerfeld_coefficient_mJ_per_K2_per_mol_of_atoms": 1.71, "density_g_per_cm3": 4.84, "volume_Å3_per_atom": 16.18, "magnetic_order": "antiferromagnetic", "kind_of_order_is_decided_in_this_method": true, "net_moment_μB_per_formula_unit": 0.0, "dimensions_of_bonding": 3, "is_polar": false, "nearest_neighbours_Å": {"Ti–Ti": 2.75, "Ti–Al": 2.81, "Ti–Cu": 2.81}, "neighbours": {"Ti1": "8 Ti (2 at 2.75, 4 at 2.86 and 2 at 2.93 Å), 2 Al at 2.81 Å and 2 Cu at 2.84 Å [anticuboctahedron]", "Ti2": "8 Ti (2 at 2.77, 4 at 2.86 and 2 at 2.92 Å), 2 Cu at 2.81 Å and 2 Al at 2.84 Å [anticuboctahedron]", "Cu": "12 Ti (6 at 2.81 and 6 at 2.84 Å) [anticuboctahedron]", "Al": "12 Ti (6 at 2.81 and 6 at 2.84 Å) [anticuboctahedron]"}, "lowest_mixture_of_other_formulas": [{"formula": "Ti3Al", "space_group": "P6_3/mmc", "share_of_atoms": 0.5, "formation_energy_eV_per_atom": -0.296, "structure_is_from": "the Materials Project"}, {"formula": "Ti2Cu", "space_group": "I4/mmm", "share_of_atoms": 0.375, "formation_energy_eV_per_atom": -0.117, "structure_is_from": "the Materials Project"}, {"formula": "Ti", "share_of_atoms": 0.125}], "energy_above_that_mixture_meV_per_atom": 66}, "notes_on_the_results": {"notes": ["In its magnetic order, a distortion shifts atoms by up to 0.01 Å, which is averaged out in the structure that is given."]}, "run_times": {"relaxation_and_ground_state": ["The learned potential PET-MAD, first guess at the structure, which DFT may not use (8 atoms): 12 s on 4 vCPUs (Intel Xeon).", "r²SCAN single point, 14 runs: from 11 s (8 atoms, 288 k-points, light settings) to 77 s (8 atoms, 288 k-points, spin-polarised, light settings) on 4 vCPUs (AMD EPYC), summing to 8.4 min.", "r²SCAN single point, 7 runs (spin-polarised): from 17 s to 74 s (both of those: 16 atoms, 144 k-points, light settings) on 16 vCPUs (AMD EPYC), summing to 4.7 min.", "r²SCAN relaxation, 2 runs (spin-polarised, 5 steps): 16 s (8 atoms, 392 k-points) and 31 s (16 atoms, 150 k-points) on 16 vCPUs (AMD EPYC).", "r²SCAN single point (8 atoms, 288 k-points, spin-polarised, light settings): 98 s on 16 vCPUs (AMD EPYC).", "r²SCAN single point with band energies (16 atoms, 550 k-points, bands at 177 k-points, spin-polarised): 82 s on 16 vCPUs (AMD EPYC).", "Together these used 2.8 vCPU-hours."]}}